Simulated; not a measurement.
{"formula": "TiRuAs", "space_group": "Pnma", "property": "relaxed structure and formation energy", "method": {"name": "r²SCAN", "program": "dft", "known_error": "On compounds other than oxides and halides in our tests, it missed measured formation enthalpies by 0.06 eV per atom and volumes by 1.6% on average. Its competing phases and elements may have used any of our builds. Put on one zero, their energies agreed within 0.13 meV per atom in nine of ten, but about one magnetic run in fifty ended in another state."}, "notes": ["A learned potential took the relaxation's first steps, and DFT finished it. No distortion of lower symmetry was looked for, except any that an order of spins or orbitals brings, so the crystal may be unstable against one.", "The hull is built from a list of measured and predicted phases of these elements, in the same method. Most of those were relaxed by a learned potential and then loosely by DFT, which in a few left the potential's cell as it was.", "In our tests the cohesive energies of 22 transition metals missed by 0.4 eV per atom on average, and a compound carries its elements' errors in proportion.", "The states at the Fermi level are averaged over about 0.1 eV."], "structure": {"cell": {"a": 6.273, "b": 3.916, "c": 7.301}, "sites": [["Ti", "4c", 0.028, 0.25, 0.1846], ["Ru", "4c", 0.1532, 0.25, 0.5578], ["As", "4c", 0.2623, 0.25, 0.8762]], "relaxed_in": "r²SCAN", "before_relaxation": {"source": "a calculated one from the Open Quantum Materials Database", "space_group": "Pnma", "cell": {"a": 6.276, "b": 3.94, "c": 7.348}, "sites": [["Ti", "4c", 0.0285, 0.25, 0.1841], ["Ru", "4c", 0.1543, 0.25, 0.5571], ["As", "4c", 0.2617, 0.25, 0.8758]]}}, "values": {"formation_energy_eV_per_atom": -0.773, "energy_above_hull_meV_per_atom": 36, "cohesive_energy_eV_per_atom": 5.39, "band_gap_eV": 0.0, "states_at_fermi_level_per_eV_per_atom": 0.75, "unenhanced_sommerfeld_coefficient_mJ_per_K2_per_mol_of_atoms": 1.77, "density_g_per_cm3": 8.29, "volume_Å3_per_atom": 14.94, "magnetic_order": "none", "dimensions_of_bonding": 3, "is_polar": false, "nearest_neighbours_Å": {"Ru–As": 2.42, "Ti–As": 2.69}, "neighbours": {"Ti": "5 As (1 at 2.69, 2 at 2.71 and 2 at 2.74 Å), 6 Ru (1 at 2.84, 3 at 2.94 and 2 at 2.95 Å) and 4 Ti (2 at 3.28 and 2 at 3.35 Å) [1 more As at 3.61 Å]", "Ru": "4 As (3 at 2.42 and 1 at 2.50 Å), 6 Ti (1 at 2.84, 3 at 2.94 and 2 at 2.95 Å) and 2 Ru at 2.87 Å [RuAs₄ tetrahedron, angles 95 to 118°]", "As": "4 Ru (3 at 2.42 and 1 at 2.50 Å) and 5 Ti (1 at 2.69, 2 at 2.71 and 2 at 2.74 Å)"}, "lowest_mixture_of_other_formulas": [{"formula": "Ti5Ru6As6", "space_group": "Cm", "share_of_atoms": 0.809, "formation_energy_eV_per_atom": -0.776, "structure_is_from": "our own calculations"}, {"formula": "TiAs", "space_group": "P6_3/mmc", "share_of_atoms": 0.095, "formation_energy_eV_per_atom": -1.06, "structure_is_from": "the Materials Project"}, {"formula": "TiRu", "space_group": "Pm-3m", "share_of_atoms": 0.095, "formation_energy_eV_per_atom": -0.839, "structure_is_from": "the Materials Project"}], "energy_above_that_mixture_meV_per_atom": 36}, "notes_on_the_results": {"notes": ["Through its 5 As, Ti shares edges with 6 Ti and 6 Ru, and corners with 8 Ti (Ti–As–Ti 134 to 139°) and 8 Ru. Through its 4 As, Ru shares edges with 6 Ti and 2 Ru, and corners with 8 Ti and 8 Ru (Ru–As–Ru 108 to 126°).", "The formation energy is relative to ω-Ti (lower in r²SCAN than its usual form), hcp Ru and black As (not its usual form).", "Another structure of this formula, one from the Materials Project in space group Ima2, lies 16 meV per atom below the crystal. That structure has a formation energy of −0.789 eV per atom and 14.8 Å³ per atom, and is listed with 18 atoms in its primitive cell. On its own mesh of k-points, that structure's gap is zero in r²SCAN (a full calculation may find another magnetic order, and a gap that differs by about 1 eV). The Materials Project or the COD lists a sample in that space group.", "No lower state came from starting with parallel or opposed spins."]}, "run_times": {"relaxation_and_ground_state": ["The learned potential PET-MAD, first guess at the structure, which DFT may not use (12 atoms): 12 s on 4 vCPUs (AMD EPYC).", "r²SCAN single point, 9 runs (12 atoms): from 9 s (200 k-points, light settings) to 39 s (200 k-points, spin-polarised, light settings) on 4 vCPUs (Intel Xeon), summing to 3.4 min.", "r²SCAN single point, 3 runs (spin-polarised, light settings): from 8 s (12 atoms, 200 k-points) to 37 s (24 atoms, 96 k-points) on 16 vCPUs (Intel Xeon), summing to 75 s.", "r²SCAN relaxation (12 atoms, 224 k-points, 7 steps): 20 s on 16 vCPUs (Intel Xeon).", "r²SCAN single point with band energies (12 atoms, 240 k-points, bands at 238 k-points): 16 s on 16 vCPUs (Intel Xeon).", "Together these used 44 vCPU-minutes."]}}